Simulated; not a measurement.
{"formula": "SrZnO2", "space_group": "Pnma", "property": "core-level binding energy in X-ray photoemission", "of": {"line": "O 1s"}, "method": {"name": "HSE06 without the valence electrons' spin–orbit coupling, with a core electron taken out of one atom in a supercell of 64 atoms, and the valence electrons relaxed (ΔSCF)", "program": "dft", "known_error": "In our tests without moments, this calculation in HSE06 missed 25 measured lines of B to Ti by 0.45 eV on average, mostly on the low side."}, "notes": ["The hole leaves the supercell charged. The DFT code adds 0.54 eV for its periodic images, with the electrons' permittivity of 3.8 to 4.0 that it gives in r²SCAN.", "Counted from the valence band's top, an energy tells as much of that top as of the atom's charge, and a spectrum that is counted from the Fermi level would lie higher.", "The sites of O are numbered as the structure lists them, and a value without a site is the mean over its atoms.", "The energies are the calculation's own, with no measured line to set their scale. In the supercell, the DFT code's search for a lower state of the electrons was off. Satellites, vibrations and surfaces are left out.", "The remaining notes are on the crystal's structure and ground state.", "The gap in r²SCAN is typically 20 to 30% too narrow, by our tests."], "caution": "The crystal's structure or ground state is in some doubt; see the notes after the results.", "structure": {"cell": {"a": 5.818, "b": 3.337, "c": 11.331}, "sites": [["Sr", "4c", 0.1924, 0.25, 0.131], ["Zn", "4c", 0.2934, 0.25, 0.8688], ["O", "4c", 0.0489, 0.25, 0.7418], ["O", "4c", 0.2619, 0.25, 0.4585]], "relaxed_in": "r²SCAN", "starting_structure": "a measured one from the Crystallography Open Database"}, "values": {"binding_energy_from_the_valence_band_top_eV": 526.67, "binding_energy_from_the_valence_band_top_by_site_eV": {"O1": 526.65, "O2": 526.7}, "counted_from": "the valence band's top"}, "ground_state": {"method": "r²SCAN", "program": "dft", "energy_above_hull_meV_per_atom": 0, "magnetic_order": "none"}, "notes_on_the_results": {"notes": ["The same calculation in plain r²SCAN gives a mean of 528.19 eV. Part of that difference is the core's own, and alike in all of the element's crystals.", "The remaining notes are on the crystal's structure and ground state.", "Learned potentials relaxed some other structures of this formula and put them higher, and DFT didn't calculate them, so one may still be lower."]}, "run_times": {"this_property": ["HSE06 single point (16 atoms, 16 k-points): 13 s on 16 vCPUs (AMD EPYC).", "r²SCAN DFPT permittivity and Born charges with their ground state (16 atoms, 80 k-points, further k-points of its own for the field's response): 21 s on 16 vCPUs (Intel Xeon).", "pydefect, image-charge correction: 3 s on 4 vCPUs (AMD EPYC).", "HSE06 ΔSCF core-level binding energy from a ground state and a spin-polarised core-hole run, 2 runs (64 atoms, 4 k-points): 12 to 15 min each on 16 vCPUs.", "r²SCAN single point (16 atoms, 16 k-points): 7 s on 4 vCPUs (AMD EPYC).", "r²SCAN ΔSCF core-level binding energy from a ground state and a spin-polarised core-hole run, 2 runs (64 atoms, 4 k-points): 36 to 38 s each on 16 vCPUs (AMD EPYC).", "Together these used 7.8 vCPU-hours."]}}